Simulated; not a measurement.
{"formula": "Cs2ReBr2Cl4", "space_group": "I4/mmm", "property": "magnetic ground state among collinear orders", "method": {"name": "r²SCAN+rVV10", "program": "dft", "known_error": "On insulators without a U in our tests, it told rightly whether a magnet has a net moment or is an antiferromagnet in 124 of 135, missed measured ordered moments by 0.4 μB on average, and gave an order to 9 of 22 that really have none. Its competing phases and elements may have used any of our builds. Put on one zero, their energies agreed within 0.13 meV per atom in nine of ten, but about one magnetic run in fifty ended in another state."}, "notes": ["The moments are spins alone, and a site's is that within a sphere whose radius is about 0.4 of its atom's shortest bond. That holds only a third to three quarters of a 4d or 5d ion's spin.", "The values with spin–orbit coupling rest on a further run, with no atom moved and the spins started along c. All the others leave it out.", "Without a U, the gap in r²SCAN+rVV10 of a compound with moments on an open d shell can be several times too narrow.", "With spin–orbit coupling a gap in r²SCAN+rVV10 is usually too narrow, so it needn't be nearer the real one than the gap without.", "The magnetic orders were compared without spin–orbit coupling, which is strong on Re, and can change which is lowest."], "caution": "Some of these results are doubtful; see the notes after them.", "structure": {"cell": {"a": 7.41, "c": 10.063}, "sites": [["Cs", "4d", 0, 0.5, 0.25], ["Re", "2a", 0, 0, 0], ["Br", "4e", 0, 0, 0.2507], ["Cl", "8h", 0.226, 0.226, 0]], "relaxed_in": "r²SCAN+rVV10", "starting_structure": "a calculated one from the Alexandria database"}, "values": {"magnetic_order": "antiferromagnetic", "kind_of_order_is_decided_in_this_method": true, "net_moment_μB_per_formula_unit": 0.0, "site_moments_μB": {"Re": [1.83, -1.83], "Br": [0.03, -0.03], "Cl": [0.05, -0.05]}, "with_spin_orbit": {"sizes_of_spin_moments_μB": {"Re": 1.79}}, "without_it_on_the_same_k_points": {"sizes_of_spin_moments_μB": {"Re": 1.83}}, "list_of_orders": [{"order": "the ground state's order (spins opposed in all of the Re–Re pairs at 7.26 Å and none at 7.41 Å)", "energy_meV_per_magnetic_atom": -11.1}, {"order": "spins opposed in half of the Re–Re pairs at 7.26 Å and all at 7.41 Å", "energy_meV_per_magnetic_atom": -7.8}, {"order": "spins opposed in half of the Re–Re pairs at 7.26 Å and half at 7.41 Å", "energy_meV_per_magnetic_atom": -6.7}, {"order": "parallel spins", "energy_meV_per_magnetic_atom": 0}]}, "ground_state": {"method": "r²SCAN+rVV10", "program": "dft", "energy_above_hull_meV_per_atom": 2}, "notes_on_the_results": {"notes": ["By their coarse meshes of k-points, the list's energies can be several meV off.", "Spins are opposed in all of the Re–Re pairs at 7.26 Å and in none at 7.41 Å. The spins form alternating (001) layers, 5.0 Å apart. With its spins parallel, the net moment is 3.00 μB per formula unit, which counts the spin outside the spheres too.", "This is the lowest state found from five collinear starts. The list's distances and energies, per Re, are from rougher runs with fewer k-points, on the structure relaxed from parallel spins. With the full k-points, and relaxed only where that promised a gain, this state lies 11.1 meV per Re below parallel spins. Relaxing this order promised next to no gain, so its structure is the one to which the parallel start relaxed. The list leaves out the state without moments, which lies at +1416."]}}